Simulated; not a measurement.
{"material": "amorphous Si₀.₉B₀.₁O₁.₉₅ on SiGe", "family": "amorphous insulators on silicon, germanium and other cubic channels", "design": {"channel": "SiGe", "host": "Si", "guest": "B", "share": 0.1, "nitrogen": 0}, "what": "one periodic stack of amorphous Si₀.₉B₀.₁O₁.₉₅ and SiGe(001), with two interfaces", "formula": "B4Ge44O102Si84", "method": "A stack is periodic, with two abrupt interfaces on SiGe(001), and has no native oxide, interlayer, hydrogen or fixed charge. The insulator has just enough extra anions to take the electrons of the faces' cut bonds. The channel is an unstrained, ordered cell of eight atoms, and not a random alloy. The insulator was melted and quenched between the faces by the learned potential PET-MAD, with every mass set to 25 u, under restraints that keep the channel whole, its back bonds free of anions, the anions apart and the film unpolarised. Then r²SCAN relaxed it for up to about eight steps at one k-point, with the channel's inner planes held, and lined up the two sides by the potentials at their atoms. The insulator's edges are medians over 6 cells of the glass alone, which PET-MAD quenched and r²SCAN relaxed. They are from PBE0 with 1/ε∞ of exact exchange, in one snapshot of PET-MAD's zero-point and 300 K vibrations. The channel's edges are HSE06's at r²SCAN's lattice, with the valence edge raised as spin–orbit coupling raises r²SCAN's. The code is our DFT code, but for the channel's lattice and spin–orbit shift and the glass's ε∞, which are VASP's.", "check_against_measurements": {"summary": "This method failed its check, against internal photoemission from one group on 12 channels and photoemission from seven groups on silicon. Between channels, a change in the insulator's conduction edge over the channel's valence edge was 0.68 eV off (root mean square), where 0.5 was allowed and predicting no change gives 0.70. A change of insulator was 0.69 eV off for electrons, against 0.64, and 0.87 for holes, against 0.92. Without silica, both were about twice as far off as predicting no change. Against internal photoemission, the conduction edges of insulators other than silica lay 0.5 eV too low on silicon, on average, and 0.5 eV too high on germanium. Barriers for holes were 0.7 eV too high on average, and Al₂O₃'s and HfO₂'s on silicon 0.9 to 2.3 eV too high. Nine of the alloy channels weren't compared, SiGe among them. The channel's gap, which the barrier for electrons subtracts, is unchecked, as are the density, the permittivity and the bonds.", "properties": {}}, "caveats": ["The potential feels no long-range field, and it sets where the ions near the interface end up, and so the interface's dipole. Melting eight pairs again in r²SCAN moved their mean barriers by up to 0.7 eV, and the standard errors leave that out.", "A stack has a gap if r²SCAN gives it over 0.3 eV at its one k-point. The others are averaged in, and the mean is unsound if they are the majority.", "By our own rule, a cell is partly crystallised if its cations' strongest Bragg peak is over half a perfect crystal's. Glassy ones have 0.15 to 0.4 of it, and some lie between.", "The hybrid's gaps of these glasses can miss those of real films by about 2 eV either way. Silica's is 9.9 eV against a measured 8.9 (Afanas'ev and Stesmans, 2000)."], "this_stack": {"electron_barrier_ev": 4.918, "hole_barrier_ev": 4.222, "r2scan_gap_at_one_k_point_ev": 0.538}, "mean_of_all_stacks": {"electron_barrier_ev": 3.906, "hole_barrier_ev": 5.233, "percent_with_a_gap": 70.0}, "partly_crystallised": false, "strongest_bragg_peak_of_the_cations": 0.252, "mean_atom_of_the_channel_faces": {"bonds_to_insulator_anions": 1.938, "bonds_to_insulator_cations": 0.0, "bonds_along_the_face": 0.0, "share_with_under_four_bonds": 0.188}, "largest_force_left_ev_angstrom": 0.182, "quench_ps": 13.8, "structure_from_learned_potential": {"lattice_angstrom": [[11.106, 0.0, 0.0], [0.0, 11.106, 0.0], [0.0, 0.0, 31.848]], "sites_fractional": [["Si", 0.9697, 0.9725, 0.4364], ["Ge", 0.2764, 0.282, 0.4414], ["Si", 0.0349, 0.5207, 0.4412], ["Ge", 0.2358, 0.7365, 0.426], ["Si", 0.5091, 0.0231, 0.4224], ["Ge", 0.7284, 0.2388, 0.4402], ["Si", 0.4981, 0.4932, 0.4346], ["Ge", 0.756, 0.7629, 0.4278], ["Si", 0.123, 0.3779, 0.3945], ["Ge", 0.3671, 0.1409, 0.3878], ["Si", 0.1115, 0.8798, 0.3908], ["Ge", 0.3848, 0.6183, 0.3887], ["Si", 0.6185, 0.3693, 0.3919], ["Ge", 0.8746, 0.1271, 0.3955], ["Si", 0.6152, 0.8752, 0.3865], ["Ge", 0.8835, 0.6105, 0.3952], ["Si", 0.003, 0.2489, 0.3516], ["Ge", 0.2432, 0.0017, 0.3489], ["Si", 0.9988, 0.745, 0.3489], ["Ge", 0.2434, 0.4981, 0.3484], ["Si", 0.5035, 0.2518, 0.3463], ["Ge", 0.7516, 0.0043, 0.3486], ["Si", 0.5007, 0.747, 0.3461], ["Ge", 0.7457, 0.4962, 0.3504], ["Si", 0.1223, 0.125, 0.3051], ["Ge", 0.3778, 0.375, 0.3051], ["Si", 0.1223, 0.625, 0.3051], ["Ge", 0.3778, 0.875, 0.3051], ["Si", 0.6223, 0.125, 0.3051], ["Ge", 0.8778, 0.375, 0.3051], ["Si", 0.6223, 0.625, 0.3051], ["Ge", 0.8778, 0.875, 0.3051], ["Si", 0.0027, 0.0, 0.2615], ["Ge", 0.2472, 0.25, 0.2615], ["Si", 0.0027, 0.5, 0.2615], ["Ge", 0.2472, 0.75, 0.2615], ["Si", 0.5027, 0.0, 0.2615], ["Ge", 0.7472, 0.25, 0.2615], ["Si", 0.5027, 0.5, 0.2615], ["Ge", 0.7472, 0.75, 0.2615], ["Si", 0.1223, 0.375, 0.2179], ["Ge", 0.3778, 0.125, 0.2179], ["Si", 0.1223, 0.875, 0.2179], ["Ge", 0.3778, 0.625, 0.2179], ["Si", 0.6223, 0.375, 0.2179], ["Ge", 0.8778, 0.125, 0.2179], ["Si", 0.6223, 0.875, 0.2179], ["Ge", 0.8778, 0.625, 0.2179], ["Si", 0.0027, 0.25, 0.1744], ["Ge", 0.2472, 0.0, 0.1744], ["Si", 0.0027, 0.75, 0.1744], ["Ge", 0.2472, 0.5, 0.1744], ["Si", 0.5027, 0.25, 0.1744], ["Ge", 0.7472, 0.0, 0.1744], ["Si", 0.5027, 0.75, 0.1744], ["Ge", 0.7472, 0.5, 0.1744], ["Si", 0.1223, 0.125, 0.1308], ["Ge", 0.3778, 0.375, 0.1308], ["Si", 0.1223, 0.625, 0.1308], ["Ge", 0.3778, 0.875, 0.1308], ["Si", 0.6223, 0.125, 0.1308], ["Ge", 0.8778, 0.375, 0.1308], ["Si", 0.6223, 0.625, 0.1308], ["Ge", 0.8778, 0.875, 0.1308], ["Si", 0.0023, 0.0047, 0.0851], ["Ge", 0.2556, 0.2448, 0.0879], ["Si", 0.995, 0.5059, 0.0851], ["Ge", 0.2404, 0.7597, 0.0909], ["Si", 0.5057, 0.9991, 0.0871], ["Ge", 0.7578, 0.2468, 0.0838], ["Si", 0.5061, 0.4957, 0.0895], ["Ge", 0.7567, 0.7396, 0.0841], ["Si", 0.1355, 0.3828, 0.0507], ["Ge", 0.3888, 0.1292, 0.0423], ["Si", 0.1236, 0.8795, 0.0432], ["Ge", 0.3887, 0.6425, 0.0565], ["Si", 0.6169, 0.3679, 0.0444], ["Ge", 0.9016, 0.1335, 0.0345], ["Si", 0.632, 0.8734, 0.0454], ["Ge", 0.8729, 0.6178, 0.0301], ["Si", 0.0427, 0.284, 0.9966], ["Ge", 0.2701, 0.9932, 0.9985], ["Si", 0.0493, 0.7292, 0.9975], ["Ge", 0.256, 0.5283, 0.015], ["Si", 0.5446, 0.2144, 0.9997], ["Ge", 0.7492, 0.9995, 0.9987], ["Si", 0.4771, 0.7762, 0.0085], ["Ge", 0.6852, 0.4839, 0.9846], ["Si", 0.9597, 0.6538, 0.7893], ["O", 0.9051, 0.6011, 0.8328], ["O", 0.3578, 0.5978, 0.9062], ["O", 0.589, 0.0122, 0.7194], ["O", 0.9611, 0.2764, 0.6758], ["Si", 0.4826, 0.5052, 0.5698], ["O", 0.5911, 0.9848, 0.8389], ["O", 0.1502, 0.9274, 0.81], ["Si", 0.3281, 0.9185, 0.586], ["O", 0.127, 0.6807, 0.89], ["Si", 0.8382, 0.5457, 0.707], ["O", 0.7659, 0.0888, 0.7966], ["Si", 0.7867, 0.8761, 0.9036], ["O", 0.6936, 0.2004, 0.8611], ["O", 0.1276, 0.2286, 0.6238], ["O", 0.1563, 0.4598, 0.9128], ["O", 0.347, 0.6635, 0.7764], ["O", 0.4376, 0.8877, 0.8942], ["O", 0.0803, 0.0889, 0.5568], ["O", 0.9812, 0.2397, 0.5034], ["Si", 0.1664, 0.7224, 0.6213], ["Si", 0.4578, 0.259, 0.91], ["B", 0.3225, 0.1833, 0.7541], ["Si", 0.8718, 0.3709, 0.9343], ["O", 0.1349, 0.8062, 0.6616], ["O", 0.4684, 0.673, 0.6536], ["O", 0.9086, 0.2539, 0.9064], ["O", 0.4389, 0.9724, 0.4635], ["O", 0.0189, 0.4409, 0.6153], ["O", 0.6235, 0.4848, 0.5607], ["O", 0.8986, 0.7858, 0.8946], ["O", 0.6624, 0.8098, 0.8891], ["O", 0.8765, 0.7259, 0.6353], ["O", 0.4565, 0.1171, 0.8997], ["O", 0.3726, 0.4847, 0.6951], ["Si", 0.9885, 0.1004, 0.5182], ["O", 0.3817, 0.8809, 0.0018], ["O", 0.7102, 0.3322, 0.6126], ["Si", 0.7116, 0.0656, 0.843], ["O", 0.1251, 0.2463, 0.8774], ["Si", 0.4667, 0.0265, 0.5104], ["O", 0.4518, 0.8691, 0.6072], ["O", 0.9554, 0.3754, 0.8384], ["O", 0.9178, 0.2477, 0.7583], ["O", 0.976, 0.8339, 0.7101], ["O", 0.4142, 0.4118, 0.5371], ["Si", 0.4449, 0.5744, 0.9464], ["O", 0.783, 0.9165, 0.9527], ["O", 0.5592, 0.2431, 0.7281], ["O", 0.8303, 0.388, 0.5401], ["O", 0.7138, 0.2057, 0.4955], ["Si", 0.9086, 0.8811, 0.7522], ["O", 0.6529, 0.7269, 0.6089], ["O", 0.7426, 0.3566, 0.9558], ["O", 0.9538, 0.5526, 0.6768], ["O", 0.1329, 0.6288, 0.4467], ["O", 0.0962, 0.9112, 0.8818], ["Si", 0.2331, 0.9502, 0.7686], ["O", 0.7961, 0.4069, 0.7142], ["O", 0.8559, 0.0417, 0.5259], ["O", 0.5783, 0.5146, 0.9429], ["O", 0.2756, 0.013, 0.9433], ["Si", 0.7188, 0.0946, 0.5285], ["O", 0.2663, 0.236, 0.558], ["O", 0.8322, 0.3644, 0.454], ["O", 0.4434, 0.173, 0.5104], ["O", 0.8231, 0.5403, 0.6012], ["O", 0.3884, 0.401, 0.4464], ["Si", 0.6245, 0.2151, 0.608], ["Si", 0.7499, 0.4367, 0.5792], ["B", 0.1706, 0.9538, 0.8509], ["O", 0.4328, 0.4662, 0.6161], ["O", 0.8671, 0.8706, 0.4462], ["B", 0.5227, 0.2507, 0.7687], ["O", 0.1514, 0.6272, 0.9894], ["O", 0.0548, 0.6575, 0.5997], ["O", 0.0395, 0.0224, 0.4775], ["Si", 0.2672, 0.4005, 0.7149], ["O", 0.4595, 0.6512, 0.5693], ["O", 0.7708, 0.1666, 0.7031], ["Si", 0.4044, 0.2682, 0.548], ["Si", 0.3582, 0.0088, 0.9013], ["O", 0.5246, 0.3443, 0.8766], ["O", 0.6369, 0.1096, 0.9854], ["O", 0.1421, 0.2513, 0.9603], ["O", 0.3661, 0.8993, 0.7781], ["O", 0.6219, 0.1075, 0.4304], ["O", 0.2379, 0.4562, 0.7608], ["O", 0.97, 0.1422, 0.8307], ["O", 0.3633, 0.4868, 0.9764], ["O", 0.9411, 0.7972, 0.792], ["Si", 0.3794, 0.5579, 0.6517], ["Si", 0.0646, 0.3428, 0.648], ["O", 0.6835, 0.8439, 0.6749], ["O", 0.5074, 0.7666, 0.8261], ["Si", 0.6345, 0.325, 0.8444], ["Si", 0.1837, 0.1487, 0.5874], ["Si", 0.4418, 0.7756, 0.7802], ["O", 0.4175, 0.1973, 0.7814], ["O", 0.2427, 0.0918, 0.7582], ["Si", 0.9048, 0.3642, 0.4983], ["O", 0.2524, 0.6136, 0.6373], ["O", 0.1602, 0.3982, 0.6816], ["Si", 0.9876, 0.2518, 0.8626], ["Si", 0.7409, 0.7275, 0.6505], ["O", 0.6094, 0.9998, 0.5183], ["O", 0.502, 0.2782, 0.9575], ["O", 0.8018, 0.9951, 0.8745], ["O", 0.5439, 0.7862, 0.7437], ["Si", 0.5485, 0.8603, 0.8621], ["O", 0.0441, 0.8065, 0.9547], ["O", 0.2689, 0.0216, 0.8614], ["O", 0.4841, 0.7057, 0.9647], ["O", 0.1031, 0.6337, 0.7835], ["O", 0.5769, 0.586, 0.459], ["Si", 0.9479, 0.5836, 0.6251], ["O", 0.267, 0.0393, 0.6054], ["O", 0.7646, 0.8757, 0.7495], ["O", 0.6999, 0.1283, 0.577], ["O", 0.3072, 0.2627, 0.7221], ["O", 0.592, 0.3127, 0.7965], ["O", 0.8789, 0.5974, 0.7525], ["O", 0.8781, 0.4906, 0.9053], ["O", 0.3704, 0.9566, 0.5387], ["Si", 0.9039, 0.1265, 0.7854], ["Si", 0.8635, 0.4795, 0.8543], ["O", 0.4956, 0.2404, 0.586], ["Si", 0.8621, 0.2778, 0.7119], ["O", 0.7267, 0.6188, 0.686], ["Si", 0.223, 0.57, 0.8876], ["Si", 0.2354, 0.5751, 0.7898], ["Si", 0.0423, 0.7926, 0.9037], ["O", 0.5917, 0.153, 0.6519], ["O", 0.9597, 0.0157, 0.7598], ["Si", 0.6278, 0.1419, 0.7007], ["Si", 0.1845, 0.3168, 0.9163], ["B", 0.0959, 0.8394, 0.7], ["O", 0.2315, 0.8101, 0.5868], ["O", 0.0022, 0.473, 0.4876], ["O", 0.3238, 0.3064, 0.9096], ["O", 0.9622, 0.3878, 0.974], ["O", 0.7266, 0.4371, 0.8454], ["O", 0.2461, 0.5371, 0.8389], ["Si", 0.6426, 0.876, 0.722], ["O", 0.1787, 0.8804, 0.7286], ["Si", 0.5091, 0.7346, 0.6092]]}, "structure_after_r2scan": {"lattice_angstrom": [[11.106, 0.0, 0.0], [0.0, 11.106, 0.0], [0.0, 0.0, 31.848]], "sites_fractional": [["Si", 0.9498, 0.9493, 0.4398], ["Ge", 0.3072, 0.3212, 0.4587], ["Si", 0.0371, 0.5047, 0.4417], ["Ge", 0.2229, 0.7223, 0.4229], ["Si", 0.4948, 0.0225, 0.4239], ["Ge", 0.7204, 0.2302, 0.4424], ["Si", 0.5264, 0.5157, 0.4307], ["Ge", 0.7338, 0.7366, 0.4268], ["Si", 0.1337, 0.3636, 0.3943], ["Ge", 0.3496, 0.1585, 0.3926], ["Si", 0.104, 0.877, 0.3928], ["Ge", 0.3858, 0.6216, 0.3882], ["Si", 0.6232, 0.366, 0.3917], ["Ge", 0.87, 0.1172, 0.3986], ["Si", 0.6098, 0.875, 0.387], ["Ge", 0.8852, 0.604, 0.3949], ["Si", 0.9999, 0.2435, 0.3525], ["Ge", 0.2432, 0.003, 0.3512], ["Si", 0.9971, 0.7404, 0.3493], ["Ge", 0.2422, 0.495, 0.349], ["Si", 0.4978, 0.2489, 0.3484], ["Ge", 0.7475, 0.0011, 0.3495], ["Si", 0.4994, 0.7489, 0.3452], ["Ge", 0.7473, 0.4927, 0.3495], ["Si", 0.1223, 0.125, 0.3051], ["Ge", 0.3778, 0.375, 0.3051], ["Si", 0.1223, 0.625, 0.3051], ["Ge", 0.3778, 0.875, 0.3051], ["Si", 0.6223, 0.125, 0.3051], ["Ge", 0.8778, 0.375, 0.3051], ["Si", 0.6223, 0.625, 0.3051], ["Ge", 0.8778, 0.875, 0.3051], ["Si", 0.0027, 0.0, 0.2615], ["Ge", 0.2472, 0.25, 0.2615], ["Si", 0.0027, 0.5, 0.2615], ["Ge", 0.2472, 0.75, 0.2615], ["Si", 0.5027, 0.0, 0.2615], ["Ge", 0.7472, 0.25, 0.2615], ["Si", 0.5027, 0.5, 0.2615], ["Ge", 0.7472, 0.75, 0.2615], ["Si", 0.1223, 0.375, 0.2179], ["Ge", 0.3778, 0.125, 0.2179], ["Si", 0.1223, 0.875, 0.2179], ["Ge", 0.3778, 0.625, 0.2179], ["Si", 0.6223, 0.375, 0.2179], ["Ge", 0.8778, 0.125, 0.2179], ["Si", 0.6223, 0.875, 0.2179], ["Ge", 0.8778, 0.625, 0.2179], ["Si", 0.0027, 0.25, 0.1744], ["Ge", 0.2472, 0.0, 0.1744], ["Si", 0.0027, 0.75, 0.1744], ["Ge", 0.2472, 0.5, 0.1744], ["Si", 0.5027, 0.25, 0.1744], ["Ge", 0.7472, 0.0, 0.1744], ["Si", 0.5027, 0.75, 0.1744], ["Ge", 0.7472, 0.5, 0.1744], ["Si", 0.1223, 0.125, 0.1308], ["Ge", 0.3778, 0.375, 0.1308], ["Si", 0.1223, 0.625, 0.1308], ["Ge", 0.3778, 0.875, 0.1308], ["Si", 0.6223, 0.125, 0.1308], ["Ge", 0.8778, 0.375, 0.1308], ["Si", 0.6223, 0.625, 0.1308], ["Ge", 0.8778, 0.875, 0.1308], ["Si", 0.0006, 0.0049, 0.0852], ["Ge", 0.2514, 0.2483, 0.0888], ["Si", 0.9915, 0.5075, 0.0853], ["Ge", 0.2405, 0.759, 0.0916], ["Si", 0.5024, 0.9997, 0.087], ["Ge", 0.7572, 0.2476, 0.0837], ["Si", 0.5039, 0.497, 0.0901], ["Ge", 0.755, 0.7408, 0.0849], ["Si", 0.1277, 0.381, 0.0508], ["Ge", 0.3785, 0.1297, 0.0432], ["Si", 0.1198, 0.8752, 0.0443], ["Ge", 0.3831, 0.6379, 0.0559], ["Si", 0.6103, 0.3657, 0.0455], ["Ge", 0.896, 0.1306, 0.034], ["Si", 0.627, 0.8685, 0.0458], ["Ge", 0.8667, 0.6189, 0.0305], ["Si", 0.0317, 0.2822, 0.9974], ["Ge", 0.2649, 0.9873, 0.0009], ["Si", 0.0403, 0.7269, 0.9997], ["Ge", 0.2465, 0.5253, 0.0154], ["Si", 0.5338, 0.2141, 0.0014], ["Ge", 0.7396, 0.9986, 0.0004], ["Si", 0.4705, 0.7736, 0.0086], ["Ge", 0.6734, 0.4801, 0.985], ["Si", 0.943, 0.6486, 0.7894], ["O", 0.8968, 0.5947, 0.8338], ["O", 0.344, 0.5923, 0.9052], ["O", 0.5716, 0.0037, 0.7215], ["O", 0.9373, 0.2675, 0.677], ["Si", 0.4729, 0.4934, 0.571], ["O", 0.5774, 0.9808, 0.8401], ["O", 0.1385, 0.9155, 0.8131], ["Si", 0.3088, 0.9064, 0.5873], ["O", 0.1139, 0.6796, 0.8926], ["Si", 0.8155, 0.5364, 0.7091], ["O", 0.7552, 0.0802, 0.7976], ["Si", 0.7723, 0.8737, 0.9051], ["O", 0.6803, 0.197, 0.861], ["O", 0.1068, 0.2166, 0.6267], ["O", 0.1423, 0.4571, 0.9136], ["O", 0.3301, 0.6612, 0.7779], ["O", 0.4243, 0.885, 0.8956], ["O", 0.0595, 0.0775, 0.5596], ["O", 0.967, 0.2226, 0.503], ["Si", 0.1538, 0.7026, 0.6234], ["Si", 0.4453, 0.2568, 0.9114], ["B", 0.3008, 0.1798, 0.7575], ["Si", 0.858, 0.365, 0.9346], ["O", 0.1365, 0.7757, 0.6672], ["O", 0.4431, 0.6672, 0.6544], ["O", 0.8954, 0.2466, 0.9076], ["O", 0.4241, 0.9685, 0.4644], ["O", 0.9974, 0.4307, 0.617], ["O", 0.6113, 0.4728, 0.5571], ["O", 0.8839, 0.7825, 0.8965], ["O", 0.6479, 0.8072, 0.891], ["O", 0.8552, 0.7157, 0.6382], ["O", 0.4433, 0.1144, 0.9021], ["O", 0.3538, 0.4715, 0.6949], ["Si", 0.9705, 0.0846, 0.5199], ["O", 0.3929, 0.8934, 0.0049], ["O", 0.6928, 0.3253, 0.6121], ["Si", 0.6984, 0.0613, 0.8437], ["O", 0.1117, 0.242, 0.8787], ["Si", 0.4481, 0.0166, 0.5123], ["O", 0.4354, 0.8598, 0.6071], ["O", 0.9406, 0.3669, 0.8392], ["O", 0.9071, 0.2412, 0.7603], ["O", 0.97, 0.8223, 0.7115], ["O", 0.3955, 0.3979, 0.5416], ["Si", 0.4298, 0.5733, 0.946], ["O", 0.7691, 0.9149, 0.9541], ["O", 0.5358, 0.2334, 0.73], ["O", 0.8254, 0.3778, 0.5416], ["O", 0.6974, 0.1972, 0.4979], ["Si", 0.8971, 0.874, 0.7519], ["O", 0.6326, 0.712, 0.6102], ["O", 0.7276, 0.3535, 0.9555], ["O", 0.9301, 0.5406, 0.6785], ["O", 0.1339, 0.614, 0.4489], ["O", 0.0809, 0.9102, 0.8848], ["Si", 0.2199, 0.9442, 0.7716], ["O", 0.7755, 0.3978, 0.718], ["O", 0.8368, 0.0298, 0.5277], ["O", 0.5666, 0.5202, 0.945], ["O", 0.265, 0.0063, 0.9458], ["Si", 0.7012, 0.0847, 0.5304], ["O", 0.2479, 0.2229, 0.562], ["O", 0.8189, 0.3581, 0.4569], ["O", 0.425, 0.1631, 0.5138], ["O", 0.8039, 0.5332, 0.6013], ["O", 0.4262, 0.4366, 0.4563], ["Si", 0.61, 0.2056, 0.61], ["Si", 0.7368, 0.4271, 0.5784], ["B", 0.1566, 0.9487, 0.8536], ["O", 0.4382, 0.4558, 0.6189], ["O", 0.8443, 0.8505, 0.449], ["B", 0.5017, 0.2481, 0.7707], ["O", 0.143, 0.6263, 0.9905], ["O", 0.0351, 0.649, 0.603], ["O", 0.0204, 0.0, 0.481], ["Si", 0.2467, 0.392, 0.7158], ["O", 0.4434, 0.6382, 0.5698], ["O", 0.7524, 0.1582, 0.7091], ["Si", 0.386, 0.2545, 0.5526], ["Si", 0.3454, 0.0059, 0.9031], ["O", 0.514, 0.3418, 0.8785], ["O", 0.627, 0.1094, 0.9882], ["O", 0.1315, 0.2503, 0.9614], ["O", 0.3545, 0.8966, 0.7808], ["O", 0.6082, 0.1059, 0.4315], ["O", 0.2231, 0.4519, 0.7615], ["O", 0.9589, 0.1336, 0.8319], ["O", 0.3508, 0.4839, 0.9759], ["O", 0.923, 0.7916, 0.7928], ["Si", 0.3662, 0.5436, 0.6516], ["Si", 0.0427, 0.3329, 0.6499], ["O", 0.659, 0.8328, 0.6754], ["O", 0.492, 0.7609, 0.8283], ["Si", 0.6206, 0.3221, 0.8448], ["Si", 0.1625, 0.136, 0.5903], ["Si", 0.4274, 0.7711, 0.7823], ["O", 0.3949, 0.2016, 0.7847], ["O", 0.2238, 0.087, 0.7637], ["Si", 0.8981, 0.3518, 0.4996], ["O", 0.2385, 0.586, 0.6326], ["O", 0.1361, 0.3897, 0.684], ["Si", 0.9744, 0.2442, 0.8635], ["Si", 0.7187, 0.716, 0.6521], ["O", 0.5903, 0.9907, 0.5206], ["O", 0.49, 0.2769, 0.959], ["O", 0.7871, 0.9929, 0.8762], ["O", 0.5313, 0.779, 0.7465], ["Si", 0.5345, 0.8567, 0.8634], ["O", 0.0288, 0.8039, 0.9569], ["O", 0.2536, 0.0189, 0.8639], ["O", 0.4569, 0.7079, 0.964], ["O", 0.0859, 0.6303, 0.7813], ["O", 0.6187, 0.6207, 0.4482], ["Si", 0.9266, 0.5742, 0.6271], ["O", 0.246, 0.0252, 0.6077], ["O", 0.7538, 0.8699, 0.7471], ["O", 0.6837, 0.1178, 0.579], ["O", 0.2826, 0.2537, 0.7242], ["O", 0.5751, 0.3098, 0.7973], ["O", 0.8573, 0.5922, 0.7539], ["O", 0.8661, 0.4843, 0.9057], ["O", 0.3493, 0.9461, 0.5397], ["Si", 0.8931, 0.1182, 0.7864], ["Si", 0.8512, 0.4734, 0.8547], ["O", 0.4773, 0.2249, 0.5899], ["Si", 0.844, 0.2702, 0.715], ["O", 0.7032, 0.6075, 0.6877], ["Si", 0.2071, 0.5675, 0.8878], ["Si", 0.2176, 0.5723, 0.7896], ["Si", 0.0273, 0.7905, 0.9058], ["O", 0.5824, 0.1466, 0.6545], ["O", 0.9486, 0.0081, 0.7603], ["Si", 0.6103, 0.1343, 0.7038], ["Si", 0.1722, 0.3144, 0.9168], ["B", 0.0909, 0.8243, 0.7029], ["O", 0.2156, 0.7954, 0.5895], ["O", 0.0005, 0.4554, 0.4876], ["O", 0.3115, 0.3046, 0.9106], ["O", 0.9461, 0.3818, 0.9752], ["O", 0.7135, 0.4339, 0.8457], ["O", 0.2235, 0.5356, 0.8389], ["Si", 0.6265, 0.8683, 0.7228], ["O", 0.1696, 0.8754, 0.7309], ["Si", 0.4894, 0.724, 0.6099]]}, "definitions": "The barrier for holes is the channel's valence edge less the insulator's, and that for electrons is the insulator's conduction edge less the channel's. By our own rule, the glass's valence edge passes over one filled level for every 20 anions, which in oxides usually puts it 0.2 to 0.7 eV under the highest, and with nitrogen can put it further. Its conduction edge passes over up to as many empty levels that are spread over fewer than ten atoms.", "run_times": ["r²SCAN and HSE06 on the channel's crystal in our DFT code (8 atoms): 40 s on 16 vCPUs (AMD EPYC).", "melt, quench and vibrations of the glass with PET-MAD, 6 runs (118 atoms): 2,269 to 2,342 s each on 4 vCPUs (AMD EPYC).", "r²SCAN relaxation of the glass in our DFT code, 6 runs (118 atoms): 123 to 298 s each on 16 vCPUs (AMD EPYC).", "levels of the glass in our DFT code, once with HSE06 and twice with dielectric-dependent PBE0, 6 runs (118 atoms): 240 to 403 s each on 16 vCPUs (AMD EPYC, Intel Xeon).", "melt and quench of the insulator on the channel with PET-MAD, 10 runs (234 atoms): 546 to 1,451 s each on 16 vCPUs (AMD EPYC, Intel Xeon).", "r²SCAN relaxation of the stack in our DFT code, 10 runs (234 atoms): 187 to 462 s each on 16 vCPUs (AMD EPYC, Intel Xeon)."]}